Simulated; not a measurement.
{"material": "anatase TiO₂ with 3 Sb for Ti and 1 Li for Ti in 16 formula units, in the lowest arrangement found, stress-free", "wanted": "its permittivity, soft modes and gap, as a capacitor's dielectric", "series": ["anatase TiO₂ with 3 M for Ti and 1 Li for Ti in 16 formula units, in the lowest arrangement found, stress-free: M changes"], "method": "Plane-wave PAW DFT in VASP 6.6.1 (a patched build, r10), at 0 K and without spin, in a neutral periodic cell, Ti₁₂Sb₃LiO₃₂. It has a cutoff of 600 eV, mostly the GW potentials, a correction for Pulay stress, and 4 k-points, moved a quarter of a step off Γ. The learned potential PET-MAD relaxed all 80 distinct arrangements of the added and missing atoms. It then searched for distortions from 222 shaken starts, and PBEsol relaxed its lowest 6 minima and went on from the lowest. The arrangements had two searches, of which the second and longer favoured symmetric ones, and replaced the first only if PBEsol put it 3 meV per formula unit lower. Each functional relaxed the atoms and the lattice itself, and went on downhill wherever a vibration at Γ was unstable, alone or with a strain, whose stiffness was taken from the learned potential. So only distortions with this cell's period were tried. Force constants are by central differences: along all 141 directions in PBEsol, and along the soft and polar ones (18 in r²SCAN+rVV10 and 24 in the LDA) in the others, with PBEsol's between the rest. Optical permittivities and Born charges are by perturbation theory, which VASP doesn't have for meta-GGAs. So each permittivity that is labelled r²SCAN+rVV10 has that functional's structure and forces, but PBEsol's optical part and Born charges on that structure. For fields of 1 MV/cm, the atoms are relaxed at fixed strain under the field's forces on their zero-field Born charges, with the symmetry that the field leaves. Gaps are on a finer mesh through Γ. A hybrid's is for the r²SCAN+rVV10 structure, as PBEsol's gap there plus the hybrid's change from it on a coarse mesh. The dielectric-dependent hybrid is PBE0 with its share of exact exchange set to 1 over PBEsol's mean optical permittivity there.", "definitions": "Permittivities are relative and at fixed strain, for one domain with classical ions at 0 K, and have no part from moving walls, hopping defects or carriers. a, b and c are the conventional axes of the ideal anatase structure, as this cell deforms them. Where it shears them, values along a, b and c are along the three perpendicular directions that lie nearest to them. A mean is a third of the trace. A numerical range is for every force constant being 0.1 eV/Å² stiffer or softer, and a permittivity is given as over a value where a direction that carries a dipole is too flat to resolve. The permittivity between two fields is the change in electric displacement over the change in field, each applied to the relaxed cell. An axis's soft mode is the lowest transverse vibration that gives at least a tenth of the ions' permittivity along it, or else the one that gives most. Where several give about a tenth, a slight change in the forces can change which that is. A negative frequency is an imaginary one. A polar distortion is one that allows a polarisation which the ions on their ideal sites wouldn't, and may be only a dopant's off-centring. Shifts are from the nearest ideal sites, less the anions' mean shift. Their polarisation has no part from the electrons, and includes that of the atoms that move around a dopant or vacancy, which isn't ferroelectricity. Space groups hold within 0.012 Å, and coordinations are Hoppe's effective ones. A cell's framework is the bonds of the cations on Ti's sites, up to 1.3 times each one's mean length. The cell counts as its phase while it keeps most of the ideal framework's bonds, gains few others, and keeps roughly its shape, so it may be tilted, distorted, or rebuilt around a dopant.", "known_errors": ["Against measurements, where the first method is judged by marks that were set beforehand. In these checks alone, a cell with any polar distortion counts as having a 1/ε of 0, since none of the measured crystals is ferroelectric.", "1/ε of rutile, anatase, SnO₂ and GeO₂ at room temperature, in r²SCAN+rVV10, PBEsol and the LDA: 7 values are off by a mean 27%, 31% and 21%, or with signs −23%, −31% and −19% (mark 20%). That misses.", "1/ε of rutile, titanates and BaZrO₃ under 50 K, in r²SCAN+rVV10, PBEsol and the LDA: 6 values are off by a mean 32%, 49% and 31%, or with signs −27%, −49% and −2.7% (mark 20%). That misses.", "1/ε between undoped oxides or their axes, in r²SCAN+rVV10, PBEsol and the LDA: 20 changes are off by 23%, 24% and 26% of their mean size (mark 50%); the sign is right in 20, 20 and 20 of 20 (mark 80%). That passes. Scored again afterwards, with each polar cell's own permittivity: 20 changes are off by 24%, 26% and 26% of their mean size; the sign is right in 20, 19 and 20 of 20.", "1/ε with doping or alloying, in rutile, perovskites and MgO, where Al in rutile has only a sign, in r²SCAN+rVV10, PBEsol and the LDA: 7 changes are off by 132%, 122% and 136% of their mean size (mark 50%); the sign is right in 8, 5 and 7 of 10 (mark 80%). That misses. Scored again afterwards, with each polar cell's own permittivity: 7 changes are off by 62%, 72% and 63% of their mean size; the sign is right in 8, 6 and 7 of 10.", "SrTiO₃'s permittivity between ±1 MV/cm at room temperature, from a fit that is probably extrapolated, and which of two directions in rutile a field lowers more, in r²SCAN+rVV10, PBEsol and the LDA: 1 value is off by 39%, 54% and 17%, or with signs 39%, 54% and 17% (mark 30%); the sign is right in 1, 1 and 1 of 1 (mark 100%). That misses.", "Undoped oxides' soft modes at room temperature, in r²SCAN+rVV10, PBEsol and the LDA: 11 values are off by a mean 17%, 27% and 15%, or with signs −14%, −27% and −9% (mark 15%). That misses.", "Undoped oxides' lattice constants at room temperature, in r²SCAN+rVV10, PBEsol and the LDA: 12 values are off by a mean 0.2%, 0.3% and 1.2%, or with signs −0.2%, −0.3% and −1.2% (mark 0.5%). That passes.", "Undoped oxides' optical permittivity, which for the first method is PBEsol's on its structure, in r²SCAN+rVV10, PBEsol and the LDA: 7 values are off by a mean 15%, 16% and 15%, or with signs 15%, 16% and 15% (mark 10%). That misses.", "Undoped oxides' gaps, mostly optical ones, in HSE06, the dielectric-dependent hybrid, r²SCAN+rVV10, PBEsol and the LDA: 18 values are off by a mean 8%, 6%, 29%, 42% and 40%, or with signs −2.6%, 3.0%, −29%, −42% and −40% (mark 10%); 11 changes are off by 38%, 20%, 38%, 48% and 43% of their mean size (mark 50%); the sign is right in 10, 11, 10, 9 and 10 of 11 (mark 80%). That passes.", "A ferroelectric cell's permittivity is that of one frozen domain. So a dopant or strain that makes it more polar can lower it here, and yet raise it at room temperature, by bringing the Curie point nearer. No such permittivity has a check against measurements.", "A finer k-mesh moved a soft mode's force constant by up to 0.1 eV/Å² in rutile, anatase and SrTiO₃, which is about 3% of a permittivity of 100, and 30% of one of 1,000. Equivalent axes can differ by as much. Four cases were repeated whole on finer meshes, which moved their gaps by under 1%.", "In the first 63 repeats in Quantum ESPRESSO, with other potentials, PBEsol's 1/ε differed by a median 3%. Soft crystals differed more: KTaO₃'s permittivity was about 330 here and 2,500 there, and BaO's 109 and 75.", "A doped cell is one arrangement, and not an average over them. So the arrangement, and the cell's shape, can decide the sign of a change, and of a trend with the share.", "The learned potential slightly favours polar forms. Of the first 135 cells that were searched again from another seed, two ended lower, by 1 and 4 meV per formula unit. "], "static_permittivity_along_a_b_c": {"r²SCAN+rVV10": [36.3, 36.3, 20.0], "PBEsol": [41.2, 41.2, 20.9], "LDA": [33.6, 33.6, 19.9]}, "mean_static_permittivity": {"r²SCAN+rVV10": 30.9, "PBEsol": 34.5, "LDA": 29.0}, "optical_permittivity_along_a_b_c": {"PBEsol on the r²SCAN+rVV10 structure": [5.78, 5.78, 5.54], "PBEsol": [5.77, 5.77, 5.55], "LDA": [5.78, 5.78, 5.55]}, "along b (the most polarisable axis in PBEsol)": {"static_permittivity's_numerical_range": {"r²SCAN+rVV10": [35.7, 37.0], "PBEsol": [40.3, 42.3], "LDA": [33.0, 34.1]}, "permittivity_between_fields_of_±1_MV_per_cm": {"r²SCAN+rVV10": 35.9, "PBEsol": 40.2, "LDA": 33.4}, "polarisation_gained_in_each_field_uC_per_cm2": {"r²SCAN+rVV10": [3.1, 3.08], "PBEsol": [3.49, 3.45], "LDA": [2.87, 2.86]}, "energy_stored_in_each_field_J_per_cm3": {"r²SCAN+rVV10": [1.55, 1.53], "PBEsol": [1.72, 1.7], "LDA": [1.43, 1.43]}}, "soft_mode_along_a_b_c_per_cm": {"r²SCAN+rVV10": [272, 272, 333], "PBEsol": [258, 258, 321], "LDA": [268, 268, 349]}, "its_share_of_the_ions'_permittivity": {"r²SCAN+rVV10": [0.14, 0.14, 0.19], "PBEsol": [0.12, 0.12, 0.15], "LDA": [0.08, 0.08, 0.29]}, "the_cell's_lowest_and_highest_optical_vibration_per_cm": {"PBEsol": [66, 868]}, "gap_eV": {"r²SCAN+rVV10": 3.05, "PBEsol": 2.66, "LDA": 2.67, "HSE06": 4.27, "dielectric-dependent hybrid": 4.3}, "dielectric-dependent_hybrid's_share_of_exact_exchange": 0.175, "space_group": {"r²SCAN+rVV10": "C2, barely polar", "PBEsol": "C2, barely polar", "LDA": "C2, barely polar"}, "a_b_c_A": {"r²SCAN+rVV10": [3.808, 3.808, 9.637], "PBEsol": [3.809, 3.809, 9.688], "LDA": [3.779, 3.779, 9.592]}, "angles_deg": {"r²SCAN+rVV10": [90.0, 90.0, 90.0], "PBEsol": [90.0, 90.0, 90.0], "LDA": [90.0, 90.0, 90.0]}, "volume_per_formula_unit_A3": {"r²SCAN+rVV10": 34.94, "PBEsol": 35.14, "LDA": 34.25}, "mean_polar_shift_of_Ti_along_a_b_c_A": {"r²SCAN+rVV10": [0.006, -0.006, 0.0], "PBEsol": [0.007, -0.007, 0.0], "LDA": [0.006, -0.006, 0.0]}, "polarisation_of_the_ions'_shifts_by_formal_charges_uC_per_cm2": {"r²SCAN+rVV10": 0.7, "PBEsol": 0.8, "LDA": 0.7}, "what_explains_them_in_r²SCAN+rVV10": {"by_element": {"Ti": {"mean_bond_A": 1.943, "shortest_bond_A": 1.811, "coordination": 5.8, "largest_shift_A": 0.16, "mean_PBEsol_born_charge_along_a_b_c_e": [5.81, 5.81, 5.35]}, "Sb": {"mean_bond_A": 1.967, "shortest_bond_A": 1.919, "coordination": 6.0, "largest_shift_A": 0.04, "mean_PBEsol_born_charge_along_a_b_c_e": [5.98, 5.98, 4.99]}, "Li": {"mean_bond_A": 2.071, "shortest_bond_A": 2.029, "coordination": 5.7, "largest_shift_A": 0.0, "mean_PBEsol_born_charge_along_a_b_c_e": [1.37, 1.37, 1.16]}, "O": {"largest_shift_A": 0.2, "mean_PBEsol_born_charge_along_a_b_c_e": [-2.78, -2.78, -2.51]}}, "framework's_bonds": {"ideal": 96, "lost": 0, "new": 0}, "valence_edge": {"over_the_mean_potential_at_the_oxygen_cores_eV": 122.29, "elements'_shares": {"O": 0.97}}, "conduction_edge": {"over_the_mean_potential_at_the_oxygen_cores_eV": 125.34, "elements'_shares": {"Ti": 0.91, "O": 0.08}}}, "changes": {"from": "anatase TiO₂, stress-free", "1000 over the mean static permittivity": {"r²SCAN+rVV10": 11.4, "PBEsol": 9.7, "LDA": 12.1, "methods_agree_on_the_sign": "yes"}, "the permittivity between fields of ±1 MV/cm along the most polarisable axis": {"r²SCAN+rVV10": -21.4, "PBEsol": -22.4, "LDA": -19.7, "methods_agree_on_the_sign": "yes"}, "the gap, in eV": {"r²SCAN+rVV10": 0.5, "PBEsol": 0.52, "LDA": 0.56, "HSE06": 0.58, "dielectric-dependent hybrid": 0.8, "methods_agree_on_the_sign": "yes"}}, "r²SCAN+rVV10_structure": {"cell_A": [[7.616, 0.0, 0.001], [0.0, 7.616, 0.001], [0.001, 0.001, 9.637]], "fractional_positions": {"Ti": "0.0007 0.9976 0.0000; 0.2553 0.2447 0.5000; 0.2508 0.9996 0.7555; 0.2456 0.7560 0.4958; 0.0017 0.7396 0.2358; 0.5007 0.9993 0.0000; 0.7440 0.2544 0.5042; 0.5004 0.2492 0.2445; 0.7510 0.0056 0.7564; 0.5024 0.4993 0.0000; 0.4944 0.7490 0.2436; 0.7604 0.4983 0.7642", "Sb": "0.9986 0.2509 0.2462; 0.2491 0.5014 0.7538; 0.7490 0.7510 0.5000", "Li": "0.0001 0.4999 0.0000", "O": "0.0027 0.9973 0.2150; 0.2490 0.2464 0.7062; 0.9996 0.2467 0.4548; 0.2528 0.9960 0.9562; 0.2521 0.0012 0.5442; 0.9988 0.2386 0.0453; 0.2536 0.2510 0.2938; 0.0006 0.0020 0.7935; 0.9982 0.5020 0.2291; 0.2531 0.7556 0.7065; 0.0020 0.7547 0.4627; 0.2614 0.5012 0.9547; 0.2533 0.5004 0.5452; 0.9991 0.7591 0.0484; 0.2513 0.7485 0.2949; 0.9980 0.5018 0.7709; 0.4947 0.9996 0.2063; 0.7515 0.2487 0.7051; 0.4988 0.2479 0.4558; 0.7484 0.9964 0.9562; 0.7468 0.0035 0.5438; 0.5040 0.2472 0.0438; 0.7444 0.2469 0.2935; 0.5004 0.0053 0.7937; 0.4980 0.4994 0.2065; 0.7476 0.7533 0.7061; 0.4965 0.7532 0.4562; 0.7409 0.5009 0.9516; 0.7453 0.4980 0.5373; 0.5036 0.7516 0.0438; 0.7467 0.7524 0.2939; 0.5027 0.4973 0.7850"}}, "run_times": ["a search with the learned potential PET-MAD (48 atoms): 279 s on 16 vCPUs (Intel Xeon).", "a search with the learned potential PET-MAD (48 atoms): 472 s on 32 vCPUs (AMD EPYC).", "PBEsol relaxation in VASP, 7 runs (48 atoms): 238 to 695 s each on 32 vCPUs (AMD EPYC, Intel Xeon).", "PBEsol forces on displaced atoms in VASP, 6 runs (48 atoms): 1,990 to 2,810 s each on 32 vCPUs (AMD EPYC, Intel Xeon).", "r²SCAN+rVV10 relaxation in VASP (48 atoms): 1,734 s on 32 vCPUs (AMD EPYC).", "PBEsol permittivity and Born charges by perturbation theory in VASP, 2 runs (48 atoms): 2,508 to 2,819 s each on 32 vCPUs (AMD EPYC).", "r²SCAN+rVV10 forces on displaced atoms in VASP, 4 runs (48 atoms): 1,129 to 1,791 s each on 32 vCPUs (AMD EPYC, Intel Xeon).", "r²SCAN+rVV10 relaxation under constant forces in VASP, 2 runs (48 atoms): 918 to 1,012 s each on 32 vCPUs (AMD EPYC).", "r²SCAN+rVV10 levels on a fine mesh in VASP (48 atoms): 1,636 s on 32 vCPUs (AMD EPYC).", "PBEsol relaxation under constant forces in VASP, 2 runs (48 atoms): 263 to 354 s each on 32 vCPUs (AMD EPYC, Intel Xeon).", "PBEsol levels on a fine mesh in VASP, 2 runs (48 atoms): 963 to 1,113 s each on 32 vCPUs (AMD EPYC).", "LDA relaxation in VASP (48 atoms): 368 s on 32 vCPUs (Intel Xeon).", "LDA forces on displaced atoms in VASP, 3 runs (48 atoms): 355 to 1,466 s each on 32 vCPUs (Intel Xeon).", "LDA permittivity and Born charges by perturbation theory in VASP (48 atoms): 2,225 s on 32 vCPUs (Intel Xeon).", "LDA relaxation under constant forces in VASP, 2 runs (48 atoms): 226 to 285 s each on 32 vCPUs (AMD EPYC, Intel Xeon).", "LDA levels on a fine mesh in VASP (48 atoms): 1,092 s on 32 vCPUs (AMD EPYC).", "HSE06 single point in VASP (48 atoms): 1,649 s on 32 vCPUs (Intel Xeon).", "dielectric-dependent hybrid single point in VASP (48 atoms): 1,574 s on 32 vCPUs (AMD EPYC)."]}